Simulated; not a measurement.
{"film": "amorphous Ge₂As₃Se₅", "guest": "Na", "method": "Plane-wave PAW DFT in our DFT code, at Γ, in fixed periodic cells with one added atom of the guest. Many starts were proposed by a learned potential, and r²SCAN found every structure here, with a cutoff of 330 eV, coarse grids and a held total spin. Energies are single points at those structures, with a free spin and the program's search for lower electronic states, in r²SCAN, r²SCAN+rVV10 and PBEsol at 570 eV, and in HSE06 and DD-PBE0 at 510 eV. (The cutoffs are smooth, and the program's warnings quote their upper ends, 10% higher.) Another method may prefer another site, spin or path than r²SCAN's. DD-PBE0 is PBE0 with 1/ε∞ of exact exchange, here 0.14. A full shell with a wide gap was tested for a magnetic state only in r²SCAN. There is no spin–orbit coupling, and no thermal or zero-point term. A cell's highest filled and lowest empty Kohn–Sham levels are given where they lie at the guest, shifted for its images, which can put them outside the gap.", "cells": "The film is modelled by 6 periodic cells, with no surface, which were chosen from 10 for a low energy and a wide gap. First a learned NEP potential quenched them from the melt at a median rate of about 0.5 K/ps under 0.3 GPa, and the learned PET-MAD-S 1.6 annealed those. r²SCAN, in an earlier build of our DFT code, then aged each by keeping whichever of over 100 local disturbances lowered it, and r²SCAN+rVV10 relaxed it to zero stress. This record uses 2 of them.", "check_against_measurements": "We found no measured energy of solution or charge level to check these against. In As₂Se₃, cells with Cu, Ag or Au are stablest at −1 at mid-gap, while tracers of all three drift as about +1 in the real glass. In HSE06, +1 lies under 0.1 eV higher (4% of the gap or less). The guest's Bader charge is nearly the same at both, so the glass holds the two further electrons. Ten ions' bonds in silica, two silicate glasses and As₂Se₃ were a mean of 3.7% from those in X-ray absorption, and mostly too long, which missed our mark of 3%. The measured ions have compensating charges nearby, which these lack, and six are in a glass of another composition.", "known_errors": "Cells scatter by a median 0.14 eV, and in 10 trials another seed's first search moved the stablest energy by a mean of 0.15 eV (each about 6% of a typical one), and at worst by 0.65 eV. In cells four times as large, 9 energies at charge +1 moved by a mean of 0.02 eV (about 1%), 16 at +2 by 0.10 eV (2%), and 10 at higher charges by 0.25 eV (5%), and at worst by 0.53 eV. About a tenth of charged sites have a potential that is centred away from the guest, and can be further off. VASP's r²SCAN, at the same structures, differed from 21 energies of solution by a mean of 0.04 eV (1.5%). A search twice as hard found a site over 0.1 eV lower for 16 of 81 charges, and ended that much higher for 3. Real films have rarer and deeper sites, and other defects, than a few small cells do, and their density may differ.", "film_alone": {"atoms_in_a_cell": {"As": 30, "Ge": 20, "Se": 50}, "density_g_per_cm3": 4.48, "r²SCAN_permittivity_at_Γ_as_a_median_of_three_cells": {"static": 9.21, "optical": 6.99}, "gap_at_Γ_eV": {"r²SCAN": 1.32, "r²SCAN+rVV10": 1.31, "PBEsol": 1.06, "HSE06": 1.78, "DD-PBE0": 1.85}, "flaws_summed_over_these_cells": {"As with 4 bonds": 1, "Ge with 3 bonds": 2, "Ge with 2 bonds": 2, "Se with 3 bonds": 3, "Se with 1 bonds": 2}}, "definitions": "An energy of solution is that of moving one atom from its own crystal (bcc Na, relaxed in each semilocal method on a dense mesh), or from the vacuum, to the lowest site found in a cell. Any electrons go to or from the middle of that method's gap. A real contact sets another Fermi level, and each eV higher adds the charge × 1 eV, so a negative energy needn't mean that the metal dissolves. A charge is the whole cell's, and needn't be the guest's oxidation state. Its images are corrected by Kumagai and Oba's scheme. Charges from 0 to +1 were tried. A learned potential relaxed over 100 starts in a cell, in its voids and its bonds, and at each charge r²SCAN relaxed the lowest few and some others. The guest replaces no atom, so a slow reaction with the film could end lower. A charge has values only if r²SCAN leaves no loose electron, hole or spin in the film in at least half of the cells, though the film's own bonds may take up or give a pair of electrons. A level under 0 or over the gap lies in a band. Two of the film's atoms count as bonded up to 0.33 Å over their covalent radii's sum, unless both are Si, Ge, B or P and they share two or more N, O or C neighbours. A bond is listed as broken or made only if their distance also changes by over 0.5 Å, and a metal's contacts with metals, Si or Ge aren't listed.", "stablest_charge_at_mid-gap": {"r²SCAN": "+1", "r²SCAN+rVV10": "+1", "PBEsol": "+1", "HSE06": "+1", "DD-PBE0": "+1"}, "its_mean_energy_of_solution_eV": {"from_its_crystal": {"r²SCAN": -1.67, "r²SCAN+rVV10": -1.75, "PBEsol": -1.6}, "from_the_free_atom": {"r²SCAN": -2.74, "r²SCAN+rVV10": -2.89, "PBEsol": -2.75, "HSE06": -2.68, "DD-PBE0": -2.59}}, "references'_moments_μB": {"the_free_atom": 1.0}, "methods_agree_on": {"the_sign_from_its_crystal": true, "the_sign_from_the_free_atom": true}, "by_charge": {"+1": {"mean_from_its_crystal_eV": {"r²SCAN": -1.67, "r²SCAN+rVV10": -1.75, "PBEsol": -1.6}, "mean_from_the_free_atom_eV": {"r²SCAN": -2.74, "r²SCAN+rVV10": -2.89, "PBEsol": -2.75, "HSE06": -2.68, "DD-PBE0": -2.59}, "r²SCAN_lowest_sites": {"cell 1": {"from_its_crystal_eV": -1.72, "charge_correction_in_that_eV": 0.15, "film's_bonds_changed": {"broken": {"As–Se": 1, "As–As": 1}, "made": {"As–Se": 2}}, "neighbours_Å": "Se 3.04, Se 3.15, Se 3.19, Se 3.20, As 3.30", "guest's_Bader_charge_e": 0.88, "cell's_moment_μB": 0, "atoms_within_3.6_Å_of_the_guest_xyz": "Se -1.85 -0.09 2.41; Se 2.64 0.26 1.70; Se -3.01 0.25 -1.04; Se -0.62 3.14 0.15; As -1.29 -3.03 -0.29; Se -0.44 -1.48 -3.19; Se 0.92 -2.60 2.26"}, "cell 2": {"from_its_crystal_eV": -1.61, "charge_correction_in_that_eV": 0.12, "film's_bonds_changed": {"broken": {"As–Se": 1}, "made": {"As–Se": 1}}, "neighbours_Å": "Se 2.89, Se 3.03, Se 3.07, Se 3.09", "guest's_Bader_charge_e": 0.87, "cell's_moment_μB": 0, "atoms_within_3.6_Å_of_the_guest_xyz": "Se 1.63 -0.11 -2.39; Se -2.15 0.84 1.96; Se -0.05 -2.94 0.89; Se 1.41 2.54 1.05; Se 2.96 -0.92 1.58; Se -1.51 1.26 -2.91"}}}}, "charges_with_no_value": {"0": "In r²SCAN much of the spin lies in the film, away from the guest, in most or all of the cells."}, "doubts": ["Some of these results are doubtful; see the notes after them."], "notes_on_the_results": {"doubts": ["At charge +1 in cell 1, the guest binds to or undoes a flaw of the cell's own (As with 4 bonds, Ge with 2 bonds, Se with 1 bonds), which may hold some of the charge, and may be rarer in a real film.", "At charge +1 in cell 1, the film ends 0.30 eV lower in r²SCAN once the guest is taken out again, and that gain isn't counted.", "At charge +1 in cell 2, the guest binds to or undoes a flaw of the cell's own (Se with 1 bonds, Se with 3 bonds), which may hold some of the charge, and may be rarer in a real film.", "At charge +1 in cell 2, the film ends 0.21 eV lower in r²SCAN once the guest is taken out again, and that gain isn't counted."]}, "run_times": ["the guest's starting places, by geometry alone, 2 runs: 7 to 10 s each on 4 vCPUs (AMD EPYC 9755).", "relaxations with a learned potential, and not DFT, 8 runs (101 atoms): 4 to 23 s each on one shared H100.", "relaxations at each charge, in r²SCAN at the searches' cutoff, in our DFT code, 2 runs (101 atoms): 56 to 60 s each on one H100.", "single points in r²SCAN, then r²SCAN+rVV10, then PBEsol, with the search for lower states, in our DFT code, 4 runs (100 to 101 atoms): 223 to 940 s each on 8 vCPUs (AMD EPYC, AMD EPYC 9755, Intel Xeon).", "single points in HSE06, then DD-PBE0, with the search for lower states, in our DFT code, 2 runs (100 atoms): 1,172 to 3,849 s each on 16 vCPUs (AMD EPYC, Intel Xeon).", "relaxations at each charge, in r²SCAN at the searches' cutoff, in our DFT code, 2 runs: 1 to 2 s each on 4 vCPUs (AMD EPYC 9755).", "single points in HSE06, then DD-PBE0, with the search for lower states, in our DFT code, 2 runs (101 atoms): 50 to 55 s each on one H100.", "relaxations of the film with the guest taken out, in r²SCAN at the searches' cutoff, in our DFT code, 2 runs (100 atoms): 152 to 243 s each on 4 vCPUs (AMD EPYC 9755).", "single points in r²SCAN, with the search for lower states, in our DFT code, 2 runs (100 atoms): 139 to 149 s each on 8 vCPUs (AMD EPYC 9755).", "the free atom in r²SCAN, in our DFT code (1 atoms): 24 s on 8 vCPUs (AMD EPYC).", "the free atom in r²SCAN+rVV10, in our DFT code (1 atoms): 30 s on 8 vCPUs (AMD EPYC).", "the free atom in PBEsol, in our DFT code (1 atoms): 10 s on 8 vCPUs (AMD EPYC).", "the free atom in HSE06, in our DFT code (1 atoms): 23 s on 8 vCPUs (AMD EPYC).", "the free atom in DD-PBE0, in our DFT code (1 atoms): 26 s on 8 vCPUs (AMD EPYC 9755).", "the guest's own crystal, relaxed in r²SCAN, in our DFT code (1 atoms): 10 s on 8 vCPUs (AMD EPYC).", "the guest's own crystal, relaxed in r²SCAN+rVV10, in our DFT code (1 atoms): 10 s on 8 vCPUs (AMD EPYC).", "the guest's own crystal, relaxed in PBEsol, in our DFT code (1 atoms): 8 s on 8 vCPUs (AMD EPYC)."]}